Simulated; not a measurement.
{"formula": "La2Co2SnC", "space_group": "Immm", "property": "orbital make-up of the electronic states", "method": {"name": "r²SCAN, with Löwdin's projections of the states", "program": "our DFT code", "known_error": "In our tests on 61 crystals, our DFT code and VASP agreed within 0.05 eV on a centre and 1 point on a share nine times in ten, but another choice of orbitals often changes a share by 10 to 60% of itself, and typically moves a centre by 0.1 eV, or by 0.3 for an early metal's d and 0.7 for a metal's p."}, "notes": ["Our DFT code projects the states on free atoms' orbitals, made orthogonal by Löwdin's method, and our own script averages over energy, so counts and shares are approximate.", "A shell's centre is the mean energy of the middle 80% of its filled states, over all its element's atoms, and its marks are the means around their 10% and 90% points. Its count includes its share of the bonds, so a formally empty shell has one too.", "Energies are from the Fermi level, and states are counted down to −12 eV, or −17 for La 5d, Sn 5s, Sn 5p and C 2p. A shell may have gaps between its marks, so its centre is a mean and needn't be a level. Weight in a distant band can pull a mark far out, and the centre too.", "Densities of states are of both spins, and are converged to about 5%, except beside narrow peaks and in dips. Those at the Fermi level are averaged over about 0.1 eV, so beside a steep edge they take in its tail.", "The rest of the states lies in shells that aren't named, such as most elements' outer s, or in no orbital, as between the atoms. Most metals' empty p shells aren't projected on, so their neighbours' counts and shares take in part of that weight.", "The d shell of La is wide enough to take in part of the neighbours' states, so its weight in the filled states and at the Fermi level can be too high.", "The f shell of La is empty in the free atom, so its count is mixed in from other states, and its weight in the filled states and at the Fermi level depends much on the projection.", "These states are calculated without spin–orbit coupling, which would split Sn 5p.", "The remaining notes are on the crystal's structure and ground state.", "r²SCAN puts the magnetic metals Cr, Fe and Co too low in energy beside many of their compounds, so one that has been made can seem unstable, most of all where that element is among its competing phases.", "r²SCAN can give a metal moments that are too large, or that the real one lacks, and can choose the wrong order."], "values": {"filled_shells": {"La 5d": {"electrons_per_atom": 2.1, "centre_eV": -2.44, "lower_mark_eV": null, "upper_mark_eV": -0.5}, "La 4f": {"electrons_per_atom": 0.2, "centre_eV": -1.82, "lower_mark_eV": -4.9, "upper_mark_eV": -0.4}, "Co 3d": {"electrons_per_atom": 7.8, "centre_eV": -2.14, "lower_mark_eV": -4.2, "upper_mark_eV": -0.9}, "Sn 5s": {"electrons_per_atom": 1.3, "centre_eV": -8.07, "lower_mark_eV": -8.5, "upper_mark_eV": -5.7}, "Sn 5p": {"electrons_per_atom": 3.1, "centre_eV": -2.69, "lower_mark_eV": -4.4, "upper_mark_eV": -0.7}, "C 2p": {"electrons_per_atom": 3.2, "centre_eV": -3.77, "lower_mark_eV": -5.1, "upper_mark_eV": -1.4}}, "states_at_the_fermi_level_per_eV_per_atom": 0.85, "mean_states_per_eV_per_atom_in_ranges_from_the_fermi_level": {"−1.5 to 0 eV": 0.81, "−0.3 to 0 eV": 0.5, "0 to 0.3 eV": 0.83, "0 to 1.5 eV": 0.78}, "shares_at_the_fermi_level_percent": {"La 5d": 40, "Co 3d": 36, "Sn 5p": 7, "C 2p": 5, "La 4f": 3, "the rest": 8}, "states_at_the_fermi_level_per_eV_per_atom_of_its_element": {"La 5d": 1.02, "La 4f": 0.085, "Co 3d": 0.92, "Sn 5s": 0.019, "Sn 5p": 0.35, "C 2p": 0.25}}, "structure": {"cell": {"a": 4.379, "b": 6.179, "c": 8.98}, "sites": [["La", "4i", 0, 0, 0.3096], ["Co", "4g", 0, 0.2169, 0], ["Sn", "2b", 0, 0.5, 0.5], ["C", "2d", 0.5, 0, 0.5]], "relaxed_in": "r²SCAN", "starting_structure": "a calculated one, made by putting other elements into a structure from the Materials Project or the Crystallography Open Database and relaxing it with the learned potential PET-OMat"}, "ground_state": {"method": "r²SCAN", "program": "our DFT code", "energy_above_hull_meV_per_atom": 108, "magnetic_order": "antiferromagnetic"}, "notes_on_the_results": {"notes": ["Part of La 5d lies far down, among the s bands, which pull its lower mark down to −7.1 eV, so that isn't given as a value.", "Within 1.5 eV of the Fermi level the density of states, per eV and atom and averaged over about 0.1 eV, is highest (1.39) at −1.15 eV. It stays above half of that from −2.33 to −0.78 eV, which reaches beyond those 1.5 eV. Within 1.5 eV of the Fermi level it is lowest (0.35) at +1.15 eV."]}, "run_times": {"this_property": ["Our DFT code, r²SCAN single point with density of states (12 atoms, 9×9×9 k-mesh, 16×16×16 k-mesh for the density of states, spin-polarised): 7.0 min on 16 vCPUs (AMD EPYC)."]}}